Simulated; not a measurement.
{"material": "A free film of polar orthorhombic (Pca2₁) ZrO2 with (011) faces, 8 layers of cations thick, at its crystal's own lattice, with 1 × (O replaced by 2 F) on each face of the cell", "series": ["A free film of polar orthorhombic (Pca2₁) ZrO2 with (011) faces, 8 layers of cations thick, at its crystal's own lattice, with both faces ended alike. What changes is the ending.", "A free film of a compound in the phase polar orthorhombic (Pca2₁) with (011) faces, 8 layers of cations thick, at its crystal's own lattice, with 1 × (O replaced by 2 F) on each face of the cell. What changes is the compound.", "A free film of ZrO2 with faces that come from the fluorite cube's {110}, 8 layers of cations thick, at its crystal's own lattice, with 1 × (O replaced by 2 F) on each face of the cell. What changes is the phase and its face.", "A free film of polar orthorhombic (Pca2₁) ZrO2 with (011) faces, 8 layers of cations thick, at its crystal's own lattice, with n × (O replaced by 2 F) on each face of the cell. What changes is the number n."], "method": "Plane-wave PAW DFT in VASP 6.6.1, with static nuclei and a 600 eV cutoff, on a neutral periodic film of Zr16O30F4 with 14 Å of vacuum and a dipole correction. It was cut from the crystal's r²SCAN+rVV10 structure (indexed on a cell of 5.273, 5.062 and 5.085 Å at 90.0°, 90.0° and 90.0°), with a face of 5.273 × 7.175 Å at 90.0°. Energies are on a 2×1 k-mesh that is shifted off Γ. Levels are on a 2×2 one with Γ, which can miss a band's edge, and so are HSE06's energies, as differences from r²SCAN+rVV10's. One-shot HSE06 is HSE06's energy and levels on r²SCAN+rVV10's orbitals, without self-consistency. There is no vibrational energy, substrate or electrode. The learned potential PET-MAD, with an electrostatic term of ours, relaxed 947 arrangements of a face on 1 cut of the crystal, with the inside held, and then 53 whole films. It also relaxed 1 start made from the forms that like films take at another thickness or strain, in a smaller cell or in a like compound. With steps from PET-MAD, r²SCAN+rVV10 relaxed 8 structures, and this is the lowest that keeps the phase. The others ended -0.27, -0.27, -0.27, -0.32, -0.36, -0.41 and -0.43 eV from it. One that only DFT keeps may have little or no barrier against leaving its phase. No larger cell was searched, and no other phase unless this film or a like one fell into it. Every atom was free, with no symmetry. The other functionals' values are single points on that structure and on its crystal's. By our own marks, a film keeps its phase if at most a twentieth of its middle layers' bonds break, as few are new, and as vectors they lie within 0.35 Å of the crystal's on average. A bond that moves by over 1.2 Å counts as broken.", "known_errors": ["We have no measured energy for this sort of ending.", "The crystals' ionisation energies in HSE06, one-shot or self-consistent, against 9 from photoemission on oxides and GaN: 7% off on average (our mark is 10%), and 3 are too large in size; the changes between them are 71% off (mark 50%), and 24 of 27 go the right way. This missed our marks.", "A search with twice the effort, from another seed, found a lower form, by over 0.02 J/m², in 3 of 34 films with an ending or moved ions that keep their phase. The largest gain was 0.09 J/m², or 8% of their mean surface energy.", "The records give the forms so found, but a film with no such start may have missed as much.", "In PBEsol, Quantum ESPRESSO's energies for each area differ from VASP's by 1.1% on average, in 82 of our bare films.", "On average over the 319 of our bare ZrO2 films that had both, one-shot HSE06 differs from self-consistent HSE06 by 0.2% in the energy for each area, +0.05 eV (+0.6%) in the ionisation energy and +0.12 eV (+2.4%) in the gap."], "doubts": ["Some of these results are doubtful; see the notes after them."], "thickness_at_the_crystal's_density_nm": 1.43, "r²SCAN+rVV10_phase": "Of the 81 bonds that its middle has as cut, it has broken 0, and it has made 1 new. As vectors they lie 0.19 Å from the crystal's. The coordination there is 6.4. So it keeps its phase. It is only metastable, as another film that was found lies 0.43 eV a cell (27 meV per cation) lower in r²SCAN+rVV10, at the same lattice. Of the 81 bonds that that one's middle has as cut, it has broken 6, and it has made 3 new. As vectors they lie 0.47 Å from the crystal's. The coordination there is 6.2. So it has left its phase, as it was cut. Of the compound's crystals that we calculated, each turned and strained to fit, the nearest to its middle is tetragonal (P4₂/nmc), with the atoms a root-mean-square 0.32 Å off, and the next is non-polar orthorhombic (Pbcn), at 0.33 Å. That is no close fit.", "energies": {"about": "The film's energy over that of its crystal and the gases, for the area of its two faces, so it's their mean. The cell takes up 4 HF and gives off 2 H2O, as free molecules at 0 K.", "excess_energy_J_per_m2": {"r²SCAN+rVV10": 0.7, "r²SCAN": 0.475, "PBEsol": 0.462, "LDA": 0.593, "one-shot HSE06": 0.4, "spread_as_percent_of_the_main_value": 43}, "the_compound's_usual_phase": "monoclinic (P2₁/c)", "the_film's_energy_over_that_phase's_crystal_and_the_gases_meV_per_cation": {"r²SCAN+rVV10": 241.3, "r²SCAN": 190.1, "PBEsol": 188.7, "LDA": 215.2, "one-shot HSE06": 180.5}, "its_own_crystal's_part_of_that_meV_per_cation": {"r²SCAN+rVV10": 34.8, "r²SCAN": 50.0, "PBEsol": 52.3, "LDA": 40.1, "one-shot HSE06": 62.4}, "coverage": "2.64 × (O replaced by 2 F) per nm²", "energy_of_the_change_from_the_bare_film_eV": {"for": "each (O replaced by 2 F)", "r²SCAN+rVV10": -2.922, "r²SCAN": -2.87, "PBEsol": -2.624, "LDA": -2.854, "one-shot HSE06": -2.756, "methods_agree_on_the_sign": "yes"}}, "r²SCAN+rVV10_stress": {"about": "The film's stress beyond its crystal's, as the mean of its two faces. It's positive where a face would shrink, and x is along the cell's first axis.", "excess_stress_N_per_m": {"xx": -1.18, "yy": 0.02, "xy": -0.1}}, "r²SCAN+rVV10_polarisation": {"the_crystal's_bound_charge_by_formal_charges": "0.91 e on each face of the cell (39 μC/cm²), positive on the bottom", "cations'_mean_shift_against_the_anions_along_x_y_and_the_normal_A": {"in_the_crystal": [0.0, 0.205, -0.204], "in_the_film's_middle": [-0.006, 0.192, -0.065]}, "about_that_shift": "The film's is the crystal's, plus the mean change in each middle cation's offset from the centre of the 8 anions that are its nearest in the unstrained crystal.", "that_shift_in_the_middle_along_the_crystal's_as_percent_of_it": 63}, "levels_eV": {"the_top's_vacuum_over_the_bottom's": {"r²SCAN+rVV10": 1.4, "r²SCAN": 1.4, "PBEsol": 1.26, "LDA": 1.27}, "about_the_edges": "Against the vacuum beside each face. The film's own edges are its last filled and first empty levels, wherever in the film they lie. The crystal's edges are those of the bulk, placed by the mean potential at the middle layers' cations, so they leave out surface states and confinement.", "the_film's_own_edges": {"r²SCAN+rVV10": {"top": {"ionisation_energy": 8.45, "electron_affinity": 4.98}, "bottom": {"ionisation_energy": 7.05, "electron_affinity": 3.57}, "gap": 3.47}, "one-shot HSE06": {"top": {"ionisation_energy": 9.22, "electron_affinity": 4.52}, "bottom": {"ionisation_energy": 7.82, "electron_affinity": 3.12}, "gap": 4.7}}, "the_crystal's_edges": {"r²SCAN+rVV10": {"top": {"ionisation_energy": 8.86, "electron_affinity": 4.48}, "bottom": {"ionisation_energy": 7.45, "electron_affinity": 3.07}, "gap": 4.38}, "one-shot HSE06": {"top": {"ionisation_energy": 9.61, "electron_affinity": 4.0}, "bottom": {"ionisation_energy": 8.2, "electron_affinity": 2.59}, "gap": 5.61}}, "change_in_the_crystal's_ionisation_energy_from_the_bare_film_as_the_faces'_mean": {"r²SCAN+rVV10": 1.97, "one-shot HSE06": 1.96, "methods_agree_on_the_sign": "yes"}}, "r²SCAN+rVV10_structure": {"about": "Coordinations are Hoppe's effective ones, with their weighted bond lengths. An anion's charge is Bader's, with its hydrogens'. A face's anions are those down to 1.2 Å under its outer layer of cations.", "space_group_within_0.05_A": "P1", "its_cut_leaves_two_like_faces": false, "the_crystal": {"coordination": 6.8, "bond_A": 2.148, "bader_charge_e": 2.68, "anions": ["4 O on 3 cations at 2.12 Å, -1.33 e", "4 O on 4 cations at 2.19 Å, -1.35 e"]}, "layers_of_cations_from_the_top": {"coordination": [5.7, 6.2, 6.5, 6.3, 6.4, 6.3, 6.9, 5.7], "bond_A": [2.079, 2.132, 2.133, 2.129, 2.134, 2.127, 2.149, 2.083], "bader_charge_e": [2.68, 2.67, 2.68, 2.68, 2.68, 2.67, 2.69, 2.66]}, "spacings_between_them_A": [1.544, 1.968, 1.696, 1.893, 1.736, 1.97, 1.49], "their_changes_from_the_crystal's_percent": [-13.9, 9.7, -5.4, 5.5, -3.2, 9.9, -16.9], "each_face's_anions_and_any_foreign_ones_inside": {"top": ["1 F on 1 cation at 1.91 Å, -0.69 e", "1 F on 2 cations at 2.18 Å, -0.79 e", "1 O on 2 cations at 1.99 Å, -1.22 e", "3 O on 3 cations at 2.10 Å, -1.30 e"], "bottom": ["1 F on 1 cation at 1.91 Å, -0.70 e", "1 F on 2 cations at 2.19 Å, -0.80 e", "3 O on 3 cations at 2.11 Å, -1.30 e"]}, "cell_A": [[5.273, 0.0, 0.0], [0.0, 7.175, 0.0], [0.0, 0.0, 30.4]], "fractional_positions": {"F": "0.5288 0.2237 0.7691; 0.3279 0.9635 0.7167; 0.6878 0.6336 0.2998; 0.9844 0.9410 0.2309", "O": "0.2637 0.5008 0.7090; 0.8118 0.8972 0.7068; 0.7370 0.4685 0.7009; 0.1372 0.2190 0.6638; 0.6304 0.1613 0.6500; 0.2226 0.7504 0.6486; 0.7189 0.7078 0.6384; 0.3390 0.4711 0.6007; 0.8523 0.4028 0.5918; 0.2687 0.0029 0.5882; 0.7701 0.9685 0.5838; 0.1408 0.7225 0.5421; 0.6423 0.6634 0.5308; 0.2185 0.2510 0.5282; 0.7160 0.2173 0.5241; 0.3577 0.9692 0.4850; 0.8630 0.9136 0.4704; 0.2900 0.5034 0.4694; 0.7828 0.4684 0.4661; 0.1387 0.2225 0.4267; 0.6297 0.1521 0.4101; 0.2279 0.7564 0.4093; 0.7222 0.7193 0.4041; 0.8491 0.4054 0.3605; 0.3252 0.4740 0.3570; 0.2624 0.0145 0.3515; 0.7609 0.9648 0.3406; 0.1799 0.7347 0.3011; 0.2683 0.2485 0.2891; 0.7836 0.2465 0.2881", "Zr": "0.4597 0.2551 0.7080; 0.5231 0.7172 0.6971; 0.0148 0.4905 0.6535; 0.9503 0.9777 0.6500; 0.4589 0.7476 0.5874; 0.5195 0.2297 0.5866; 0.0182 0.9978 0.5312; 0.9703 0.4770 0.5312; 0.4739 0.2401 0.4701; 0.5336 0.7340 0.4677; 0.0290 0.5014 0.4164; 0.9627 0.9884 0.4072; 0.4614 0.7584 0.3518; 0.5421 0.2308 0.3422; 0.0362 0.4678 0.3052; 0.0312 0.0164 0.2907"}}, "notes_on_the_results": {"doubts": ["By formal charges, the crystal's polarisation and any moved ions leave over 11 μC/cm² on each face. So its energy and stress include those of the field and the changed polarisation throughout it, and aren't its faces' own.", "The bare film that its change counts from is only metastable, 0.37 J/m² over one that has left the phase, in r²SCAN+rVV10.", "No barrier towards the lower film was calculated, so this one may only rest on a shoulder on the way there."]}, "run_times": ["a crystal's r²SCAN+rVV10 relaxation in VASP, with steps from PET-MAD, 10 runs (12 to 24 atoms): 274 to 1,537 s each on 16 vCPUs (AMD EPYC, Intel Xeon).", "a search of the faces with the learned potential PET-MAD, 5 runs (48 to 50 atoms): 251 to 657 s each on 16 vCPUs (AMD EPYC, Intel Xeon).", "a film's r²SCAN+rVV10 relaxation in VASP, with steps from PET-MAD, 17 runs (48 to 50 atoms): 514 to 2,291 s each on 16 vCPUs (AMD EPYC, Intel Xeon).", "relaxations with the learned potential PET-MAD, 3 runs (48 to 50 atoms): 53 to 79 s each on 8 vCPUs (Intel Xeon).", "a film's single points in VASP, in r²SCAN+rVV10, r²SCAN, PBEsol and the LDA, with Bader's charges by critic2, 2 runs (48 to 50 atoms): 622 to 631 s each on 16 vCPUs (Intel Xeon).", "a film's one-shot HSE06 single point in VASP, after one in r²SCAN+rVV10, 2 runs (48 to 50 atoms): 712 to 748 s each on 16 vCPUs (AMD EPYC).", "a crystal's single points in VASP, in r²SCAN+rVV10, r²SCAN, PBEsol and the LDA, with Bader's charges by critic2 (12 atoms): 174 s on 8 vCPUs (AMD EPYC).", "a crystal's one-shot HSE06 single point in VASP, after one in r²SCAN+rVV10, 3 runs (12 atoms): 171 to 197 s each on 8 vCPUs (AMD EPYC).", "a crystal's single points in VASP, in r²SCAN+rVV10, r²SCAN, PBEsol and the LDA, with Bader's charges by critic2, 2 runs (12 atoms): 179 to 240 s each on 16 vCPUs (AMD EPYC).", "a film's HSE06 single point in VASP, after one in r²SCAN+rVV10 (48 atoms): 6,086 s on 32 vCPUs (AMD EPYC).", "a crystal's HSE06 single point in VASP, after one in r²SCAN+rVV10 (12 atoms): 850 s on 32 vCPUs (AMD EPYC).", "a crystal's r²SCAN+rVV10 relaxation in VASP, with steps from PET-MAD, 2 runs (12 atoms): 330 to 446 s each on 8 vCPUs (Intel Xeon).", "a molecule's r²SCAN+rVV10 relaxation in VASP, and its single points in the other functionals, 2 runs (2 to 3 atoms): 457 to 496 s each on 16 vCPUs (AMD EPYC)."]}